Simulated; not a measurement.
{"property": "migration barrier of a dopant or an impurity", "host": "Y3Al5O12", "host_structure": "garnet", "guest": "Ar", "defect": "interstitial Ar", "charge": 0, "unpaired_electrons": 0, "choice_of_charge": "Only this charge was tried. It needn't be the stable one at a given Fermi level.", "definition": "The highest point of the lowest path that was found on which the guest can travel without end in at least one direction, counted from the defect's lowest form (a form is a relaxed local minimum), at a fixed charge and spin. As for diffusion in equilibrium, the path needn't pass through that form, though a guest that starts there has to get out of it first. The guest may take a host atom's site while that atom stays beside it (within 3.3 Å for the lowest form, unless the path has a lower one, and about 4.7 Å on the way, or 0.3 Å more in the larger cell). It leaves out the energy to form the defect, and any trapping at others.", "method": "Plane-wave PAW DFT in our DFT code, on the host's r²SCAN lattice, with the supercell fixed and all atoms free. Forms were relaxed from many starts and joined by climbing-image elastic bands, in r²SCAN at 420 eV, in 80 sites with one mean-value k-point. The search then went on from its low forms and hops in 320 sites with the Γ point. In all it took 112 relaxations and 83 bands in r²SCAN. r²SCAN's barrier is from single points on the deciding structures, at 520 eV with one mean-value k-point. HSE06's adds to each of those the change from r²SCAN to HSE06 in the 80-site cell, where both relaxed the forms and the bands. HSE06 had no search of its own. The barrier has no spin polarisation. Single points at 420 eV, with the searches' k-points, then tested the lowest form and the highest saddle against r²SCAN's triplet and, if that lay under 2.5 eV above, against a start with opposite spins. Warnings about magnetism can come from those. There is no zero-point, thermal, spin–orbit or added dispersion term.", "known_errors": "Against measured barriers of interstitials, r²SCAN missed 13 in covalent semiconductors, mostly silicon, by 0.11 eV on average (at worst 0.75 too low); 5 of H, Li and He in TiO₂, SnO₂ and In₂O₃ by 0.42 eV on average (at worst 1.15 too low); and 10 loosely measured ones, most in nitrides, by 0.43 eV on average (at worst 1.15 too low). HSE06 did about as well. None was of a halogen or in HfO₂, ZrO₂ or Al₂O₃, and a measured barrier can include trapping or be along a harder direction. The search can miss a lower form or path. A second one, with other random starts and twice the effort, moved 3 of 97 barriers by over 0.1 eV. VASP, on the same structures, came within 0.02 eV of 18 r²SCAN barriers of closed-shell defects in hosts with a gap, on average, and 0.11 at worst.", "doubts": ["Some of these results are doubtful; see the notes after them."], "migration_barrier_eV": {"r2SCAN": 0.46, "HSE06": 0.45}, "r2SCAN_barrier_is_for_travel": "in all three dimensions, to within about 0.05 eV", "directions": {"about": "These are r²SCAN's as relaxed, and those by extent count from form A. Directions and planes are in the conventional cell, and stand for their equivalents, which together may span more dimensions than one path does. All but the lowest had a lighter search, and so are upper bounds.", "r2SCAN_barriers_by_extent_of_travel_eV": {"along [1 -1 -1]": 0.46, "in all three dimensions": 0.48}}, "path": {"about": "Structures and energies here are r²SCAN's as relaxed, before the final single points, and energies count from form A. A letter stands for all of a form's copies by symmetry, and a hop may be taken either way. Up to five of the lowest forms are listed, with those on the path. Other atoms than those named may lie well off their sites.", "forms": {"A": {"r2SCAN_energy_eV": 0.0, "is": "Ar 0.9 Å from a site of O, with a displaced O atom 2.3 Å from it. Nearest to the guest are 7 O at 2.34 to 2.81 Å, 1 Al at 2.41 Å, 1 Y at 2.45 Å and 1 Al at 2.73 Å."}, "B": {"r2SCAN_energy_eV": 0.04, "is": "Ar between the sites. Nearest to the guest are 2 O at 2.31 Å, 1 Y at 2.39 Å, 4 O at 2.57 to 2.68 Å and 4 Al at 2.68 to 2.80 Å."}, "C": {"r2SCAN_energy_eV": 0.14, "is": "Ar between the sites, with a displaced O atom 2.4 Å from it. Nearest to the guest are 6 O at 2.37 to 2.78 Å, 1 Al at 2.58 Å, 1 Y at 2.60 Å, 2 Al at 2.80 to 2.90 Å and 1 Y at 2.88 Å."}, "D": {"r2SCAN_energy_eV": 0.28, "is": "Ar between the sites. Nearest to the guest are 4 O at 2.33 to 2.44 Å, 3 Al at 2.44 to 2.48 Å, 1 Y at 2.62 Å and 2 O at 2.69 to 2.74 Å."}, "E": {"r2SCAN_energy_eV": 0.29, "is": "Ar between the sites, with a displaced O atom 2.4 Å from it. Nearest to the guest are 4 O at 2.36 to 2.51 Å, 1 Al at 2.43 Å, 2 O at 2.71 to 2.90 Å, 2 Al at 2.77 to 2.83 Å and 1 Y at 2.88 Å."}}, "hops": [{"hop": 1, "between": ["A", "B"], "largest_moves": "Ar by 0.7 Å and O by 0.6 Å", "r2SCAN_energies_along_it_eV": [0.0, 0.05, 0.06, 0.05, 0.04]}, {"hop": 2, "between": ["A", "A"], "largest_moves": "Ar by 2.6 Å, O by 1.4 Å and O by 1.4 Å", "r2SCAN_energies_along_it_eV": [0.0, 0.12, 0.36, 0.46, 0.44, 0.44, 0.18, 0.0], "is_the_highest": true}], "a_sequence_of_hops_that_repeats": [1, 1, 2], "at_the_highest_saddle": "Nearest to the guest are 2 Al at 2.26 to 2.38 Å, 7 O at 2.29 to 2.80 Å and 2 Y at 2.49 to 2.65 Å."}, "r2SCAN_as_relaxed_by_sites_in_the_supercell_eV": {"80": 0.42, "320": 0.46, "80, for the larger cell's form and saddle": 0.42}, "structures": {"about": "The cells are the host's r²SCAN ones. The atoms are those within 4.5 Å of the guest, in Å from it, as r²SCAN relaxed them. The saddle needn't lie beside the lowest form.", "space_group": "Ia-3d (230)", "conventional_cell_ang": [[12.009, 0.0, 0.0], [0.0, 12.009, 0.0], [0.0, 0.0, 12.009]], "supercell_ang": [[12.009, 12.009, 0.0], [12.009, -12.009, 0.0], [-12.009, 0.0, -12.009]], "lowest_form": ["Ar 0.00 0.00 0.00", "O -0.01 -0.40 -2.30", "Al 1.25 0.84 -1.89", "O -0.71 1.99 1.22", "Y -0.45 -1.21 2.08", "O 1.73 1.87 -0.44", "O -2.16 -1.47 0.50", "O 1.39 0.42 2.23", "O 1.45 -2.02 0.99", "Al -1.94 -0.70 -1.80", "O -2.38 1.02 -1.10", "Y 1.12 -2.24 -1.61", "Al 1.07 2.31 1.58", "Al -1.92 2.34 0.02", "Al 2.56 -0.75 1.55", "O 2.45 -0.40 -2.13", "O -1.36 -2.49 -1.88", "O 0.47 2.10 -2.79", "O -2.27 -0.13 2.83", "O 3.70 -0.15 0.33", "Al -3.36 -0.75 1.55", "O -1.33 3.51 -1.14", "O -0.67 -3.36 1.97", "O -1.88 0.04 -3.49", "O 0.49 -4.09 -0.29", "Y -1.91 -3.72 0.02", "Y 1.10 3.80 -1.47", "Y -1.91 2.28 3.04", "Al 1.14 -3.82 1.50", "O 0.79 4.09 0.91", "Y -1.94 2.32 -3.03", "O 0.52 2.64 3.37", "Al -0.39 -0.68 -4.26", "O -0.11 -1.15 4.19", "O -3.71 -1.11 -2.05", "O 2.86 2.82 1.88", "O -3.16 2.88 1.15", "Al 4.14 -0.76 -1.48", "O 3.50 -2.54 -1.12"], "highest_saddle": ["Ar 0.00 0.00 0.00", "Al -1.92 1.18 -0.12", "O -1.95 -0.01 1.20", "O 1.41 -1.79 -0.53", "Al 1.69 -0.44 -1.61", "O -0.52 2.27 -0.71", "O 2.31 0.79 -0.46", "Y 1.90 -0.68 1.46", "Y -1.82 -1.93 0.03", "O -2.29 -0.05 -1.35", "O 0.34 0.14 -2.67", "O 1.10 1.95 1.68", "Al 1.54 2.60 -0.04", "O 0.27 -0.98 3.11", "Al -1.71 -0.39 2.96", "Al -1.54 -0.44 -3.05", "O -1.16 -2.21 -2.38", "O -0.33 -3.70 0.51", "O -1.96 -2.23 2.39", "O -2.90 2.40 0.58", "Al 1.56 -3.50 -0.10", "Al -0.05 2.55 2.90", "O 1.92 -2.92 1.74", "O -1.20 1.36 3.52", "Y -0.05 2.58 -3.03", "O 1.83 3.14 -1.82", "O 2.80 -1.05 -2.81", "O 4.06 -0.85 1.16", "O -1.89 1.36 -3.65", "O 2.76 0.15 3.34", "O -4.05 -1.67 0.34", "Y -1.56 4.12 -0.07", "O 0.88 4.35 0.30", "O 3.30 2.96 0.57", "Y -0.04 -3.41 2.91"]}, "notes_on_the_results": {"doubts": ["In r²SCAN a form with the displaced host atom further from the guest, or the host further rearranged, lies up to 0.5 eV below the lowest compact form. It isn't the zero here, so the barrier may be too low by that much, or the defect may break up before it travels."]}, "warnings_in_any_run_including_those_set_aside": {"cutoff_below_recommended": "The cutoff of 420 eV is below the recommended 510 eV.", "changed_orbitals": "An atom's p, d or f electrons moved to other orbitals or atoms between two SCF runs.", "neb_end_point": "The last end point is at least 0.049 eV higher than another geometry on the same side of the energy maximum, so the barrier from this end point is underestimated.", "lost_moment": "An atom or the cell lost its initial magnetic moment."}, "run_times": ["a first look at one charge, with several r²SCAN relaxations side by side, in our DFT code (81 atoms): 241 s on 16 vCPUs (Intel Xeon).", "a stretch of the search, which is many r²SCAN relaxations and elastic bands, in our DFT code, 2 runs (81 to 321 atoms): 4,746 to 6,686 s each on 16 vCPUs (AMD EPYC).", "r²SCAN single point, in our DFT code, 2 runs (81 atoms): 14 to 15 s each on 16 vCPUs (AMD EPYC).", "r²SCAN single point, at the higher cutoff and on the finer mesh, in our DFT code, 6 runs (321 atoms): 83 to 107 s each on 16 vCPUs (AMD EPYC).", "relaxations in r²SCAN and then in HSE06, in our DFT code, 3 runs (81 atoms): 61 to 66 s each on 16 vCPUs (AMD EPYC).", "elastic bands in r²SCAN and then in HSE06, with their ends' relaxations, in our DFT code, 3 runs (81 atoms): 299 to 449 s each on 16 vCPUs (AMD EPYC).", "HSE06 single point, in our DFT code (81 atoms): 62 s on 16 vCPUs (AMD EPYC).", "r²SCAN single points that test a closed shell against spin-polarised states, in our DFT code, 3 runs (81 to 321 atoms): 38 to 242 s each on 16 vCPUs (AMD EPYC)."]}